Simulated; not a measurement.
{"formula": "C4H9N7", "space_group": "P2_1/m", "property": "refractive index and optical absorption", "method": {"name": "r²SCAN+rVV10 by independent particles, moved to HSE06's gap, without excitons, local fields, phonons or spin–orbit coupling", "program": "dft", "known_error": "In our tests on three crystals of molecules or rare-gas atoms the refractive index was 6 to 9% too high, partly because their relaxed cells are denser than the measured ones."}, "notes": ["Local fields, which are strong in a molecule or a molecular ion, would lower the index most along its bonds, and can halve the birefringence.", "The onsets rest on HSE06's gap, which is too narrow in such crystals, and leave out excitons, which lower a real edge and so take back much of that error, or reverse it. In our two tests, that gap lay 0.3 and 0.4 eV above the measured edge of absorption.", "Coordinates of k are in the reciprocal axes of the conventional cell.", "The remaining notes are on the crystal's structure and ground state.", "In a crystal of molecules, the gap in r²SCAN+rVV10 was typically 35 to 45% narrower than by G₀W₀ in our tests."], "structure": {"cell": {"a": 6.924, "b": 6.603, "c": 7.637, "beta": 96.13}, "sites": [["C", "2e", 0.0812, 0.25, 0.3316], ["C", "2e", 0.2179, 0.25, 0.198], ["C", "4f", 0.1098, 0.6376, 0.7041], ["H", "2e", 0.0095, 0.25, -0.0159], ["H", "2e", 0.1497, 0.25, 0.4658], ["H", "2e", 0.2492, 0.25, 0.9354], ["H", "2e", 0.4533, 0.25, 0.3816], ["H", "2e", 0.5022, 0.25, 0.1583], ["H", "4f", 0.1358, 0.56, 0.8291], ["H", "4f", 0.1598, 0.5618, 0.592], ["N", "2e", 0.1544, 0.25, 0.0287], ["N", "2e", 0.4056, 0.25, 0.2502], ["N", "2e", 0.4565, 0.25, 0.7772], ["N", "2e", 0.5453, 0.25, 0.6329], ["N", "2e", 0.5903, 0.25, 0.9131], ["N", "2e", 0.7343, 0.25, 0.6796], ["N", "2e", 0.7614, 0.25, 0.8526]], "relaxed_in": "r²SCAN+rVV10", "starting_structure": "a measured one from the Crystallography Open Database"}, "values": {"refractive_index_at_long_wavelengths": 1.66, "electronic_permittivity": 2.74, "refractive_index_at_589_nm": 1.68, "refractive_index_at_589_nm_by_polarisation": {"along b": 1.51, "at 16° from c": 1.72, "at 22° from a": 1.78}, "birefringence_at_long_wavelengths": 0.247, "birefringence_at_589_nm": 0.263, "abbe_number": 48, "onset_of_direct_absorption_at_1_per_μm_eV": 6.59, "onset_above_band_gap_eV": 0.13, "onset_of_direct_absorption_at_10_per_μm_eV": 6.63, "direct_absorption_at_589_nm_per_μm": 0, "efficiency_of_an_ideal_solar_cell_0.5_μm_thick_by_direct_absorption_percent": 0.0}, "ground_state": {"method": "r²SCAN+rVV10", "program": "dft", "energy_above_hull_meV_per_atom": 237, "magnetic_order": "none"}, "notes_on_the_results": {"notes": ["Every transition is moved up by 1.16 eV, which makes the least direct gap 6.58 eV, as in HSE06. The band gap in HSE06 is 6.46 eV, and without phonons nothing is absorbed between the two.", "The transition across r²SCAN+rVV10's least direct gap, at the zone-boundary point k = (0, 0, 0.5), is forbidden or nearly so: its Kane energy 2|p|²/m is under 0.01 eV. The first transition at that point whose mean Kane energy is 1 eV or more lies 0.63 eV higher. But absorption is strong just above that gap, so the transition across the least direct gap doesn't describe the edge.", "The polarisations' onsets lie close together: their spread, from where one reaches 1 per μm to where all do, is 0.07 eV.", "Up to 14 eV, the mean ε₂, smoothed by 0.1 eV, has peaks of 2.0 at 6.8 eV, 3.0 at 7.3 eV and 5.3 at 8.3 eV.", "The remaining notes are on the crystal's structure and ground state.", "Its volume ends 8% smaller than in the measured structure from which it began. The calculation leaves out thermal and zero-point expansion."]}, "run_times": {"this_property": ["HSE06 single point with band energies (40 atoms, 3×3×3 k-mesh, bands at 8 k-points): 19 s on 16 vCPUs (AMD EPYC).", "r²SCAN+rVV10 single point with independent-particle optics (40 atoms, 48 k-points, 12-point k-mesh for the optics, 150 bands, k·p interpolation between the k-points): 25 s on 16 vCPUs (AMD EPYC).", "r²SCAN+rVV10 single point with independent-particle optics (40 atoms, 48 k-points, 1 k-point for the optics, 63 empty bands): 19 s on 16 vCPUs (AMD EPYC).", "Together these used 17 vCPU-minutes."]}}